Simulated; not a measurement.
{"property": "segregation of a dopant, solute or vacancy to a planar fault", "host": "Zr", "host_structure": "hcp", "fault": "I2 stacking fault on (0 0 0 1)", "guest": "Cu on a site of Zr", "series": ["Guests on sites of Zr at the I2 stacking fault on (0 0 0 1) in hcp Zr"], "definition": "A segregation energy is that of the cell with the guest at a site, less that with it at the reference, 11.6 Å from the fault's middle. A negative one means that the fault binds the guest.", "method": "r²SCAN, with plane waves and PAW, in a fixed periodic cell of 120 sites, in which the faults lie 26 Å apart and the guest 11.2 Å from its images. The learned potential PET-MAD, which knows no charge, relaxed 12 starts, with the guest or its neighbours pushed off each site. r²SCAN relaxed every atom, from each ideal site, keeping each start's symmetry. The plane waves faded out smoothly about a cutoff of 450 eV, with Gaussian smearing of 0.2 eV, and energies are taken to zero width. It was relaxed on 3×3×1 k-points, and its energy is on 6×6×2. The DFT code's search for lower electronic states ran on each final structure, on the coarser mesh, and included magnetic ones. PBEsol and RPBE repeated the main sites as single points on r²SCAN's structures, at 360 and 360 eV. The structures were scaled by 0.986 for PBEsol and 1.007 for RPBE, which brings the pure host to that functional's own volume. There is no spin–orbit coupling, and no vibration or temperature. Neighbours are listed out to 3.89 Å, or to 1.22 times the nearest one's distance if that is more.", "known_errors": "No segregation energy has been checked directly. The changes that they imply in an intrinsic fault's energy missed their check against four measured alloys of Cu and Ag, with 5 to 10% of solute: all fell, as measured, but the median error was 75% (8 mJ/m²), and the three of Cu fell too far. Wider or longer cells, or denser k-meshes, moved the energies of ten substitutional solutes in nonmagnetic elemental metals by 0.005 eV (5%) on average, and at most by 0.02. Larger cells weren't tried in compounds. A search with three times the starts and no symmetry changed one of 13 cases drawn at random, none of them an interstitial, by over 0.01 eV. That was Ni in TiN, by 0.06, which can leave its site in several directions. A metal's expansion is an estimate, corrected by the finer mesh's stress and a guessed stiffness, and can differ by 0.05 Å from its relaxed structure's.", "segregation_energy_on_the_site_nearest_the_fault's_middle_eV": {"r2SCAN": -0.014, "PBEsol": 0.014, "RPBE": -0.008}, "agreement": "The methods disagree on the sign. They span 0.028, or 233% of their mean size.", "lowest_site_near_the_fault": {"height_ang": -3.88, "segregation_energy_eV": {"r2SCAN": -0.154, "PBEsol": -0.102, "RPBE": -0.11}}, "sites": [{"height_ang": -1.29, "segregation_energy_eV": {"r2SCAN": -0.014, "PBEsol": 0.014, "RPBE": -0.008}, "r2SCAN": {"without_the_guest": {"stacking": "cubic", "neighbours_ang": "6 Zr at 3.195, 6 Zr at 3.245"}, "neighbours_ang": "3 Zr at 3.102, 2 Zr at 3.135, 1 Zr at 3.159, 2 Zr at 3.172, 4 Zr at 3.184", "move_off_the_site_ang": 0.02, "segregation_on_the_coarser_mesh_eV": -0.062}}, {"height_ang": -3.88, "segregation_energy_eV": {"r2SCAN": -0.154, "PBEsol": -0.102, "RPBE": -0.11}, "r2SCAN": {"without_the_guest": {"stacking": "hexagonal", "neighbours_ang": "6 Zr at 3.195, 6 Zr at 3.245"}, "neighbours_ang": "3 Zr at 3.072, 2 Zr at 3.094, 1 Zr at 3.100, 2 Zr at 3.204, 4 Zr at 3.215", "move_off_the_site_ang": 0.01, "segregation_on_the_coarser_mesh_eV": -0.19}}, {"height_ang": -9.04, "segregation_energy_eV": {"r2SCAN": 0.006}, "r2SCAN": {"without_the_guest": {"stacking": "hexagonal", "neighbours_ang": "6 Zr at 3.185, 6 Zr at 3.245"}, "neighbours_ang": "3 Zr at 3.083, 3 Zr at 3.094, 6 Zr at 3.193", "move_off_the_site_ang": 0.0, "segregation_on_the_coarser_mesh_eV": -0.002}}, {"height_ang": -11.62, "role": "the reference", "stands_at_eV": 0.0, "r2SCAN": {"without_the_guest": {"stacking": "hexagonal", "neighbours_ang": "6 Zr at 3.187, 6 Zr at 3.245"}, "neighbours_ang": "6 Zr at 3.092, 6 Zr at 3.192", "move_off_the_site_ang": 0.0}}], "change_in_the_fault's_energy_for_each_percent_of_those_sites_mJ_per_m2": {"about": "It's an estimate for dilute guests spread at random, with no segregation. One part sums the energies on the 4 atomic planes of Zr nearest the fault, and is uncertain by about 0.4, from the reference alone. The other is from the clean fault's energies in the DFT code under biaxial strains of ±2%, as each per cent changes the lattice by −0.184%, taken as alike along all axes.", "r2SCAN": -7.4, "its_parts": {"from_the_sites": -5.9, "from_the_lattice": -1.5}}, "relaxation_volume_at_the_reference_from_the_cell's_pressure_r2SCAN_ang3": -13.0, "clean_fault_r2SCAN": {"energy_mJ_per_m2": 286, "expansion_along_the_normal_ang": 0.04, "volume_for_each_site_ang3": 23.54}, "perfect_crystal_r2SCAN": {"space_group": "P6_3/mmc (194)", "unstrained_cell_to_which_the_indices_refer": {"a_ang": 3.245, "b_ang": 3.245, "c_ang": 5.155, "alpha": 90.0, "beta": 90.0, "gamma": 120.0}, "bulk_modulus_at_fixed_shape_and_sites_GPa": 95}, "structures_r2SCAN": {"about": "The atoms are those nearest the guest, in Å from it, with z along the fault's normal.", "cell_ang": [[9.734, -5.62, 0.0], [0.0, 11.24, 0.0], [-1.622, -0.937, 25.819]], "at_a_height_of_-1.29_ang": ["Cu 0.000 0.000 0.000", "Zr -1.569 -0.906 -2.518", "Zr 1.566 -0.907 -2.519", "Zr -0.002 1.810 -2.519", "Zr 0.011 -1.829 2.546", "Zr -1.579 0.924 2.546", "Zr 1.608 0.928 2.556", "Zr 1.580 2.751 0.017", "Zr 3.172 -0.007 0.017", "Zr -1.596 -2.753 0.016", "Zr -3.182 -0.006 0.016", "Zr 1.593 -2.759 0.015", "Zr -1.593 2.759 0.015", "Zr 3.264 1.884 -2.585", "Zr -0.001 -3.771 -2.588", "Zr -3.266 1.885 -2.588", "Zr -3.270 -1.888 2.618", "Zr 3.292 -1.887 2.616", "Zr 0.011 3.794 2.616", "Zr 0.001 0.001 -5.097", "Zr -1.605 -0.926 5.159", "Zr 1.624 -0.928 5.160", "Zr 0.008 1.870 5.160", "Zr 4.840 -0.933 -2.546", "Zr 1.612 4.658 -2.546", "Zr 3.227 -3.730 -2.547", "Zr -1.617 4.660 -2.547", "Zr -1.618 -4.646 2.586", "Zr -4.833 0.922 2.586", "Zr 1.642 -4.648 2.588"], "at_the_reference": ["Cu 0.000 0.000 0.000", "Zr 1.576 -0.912 2.496", "Zr -0.002 1.821 2.496", "Zr 1.576 -0.911 -2.500", "Zr -0.001 1.820 -2.500", "Zr -1.581 -0.913 2.497", "Zr -1.579 -0.912 -2.500", "Zr 1.637 2.738 -0.004", "Zr 3.190 0.049 -0.004", "Zr -1.553 -2.789 -0.004", "Zr 1.551 -2.791 -0.003", "Zr -3.192 0.049 -0.004", "Zr -1.642 2.739 -0.003", "Zr 3.263 1.884 2.585", "Zr 3.263 1.884 -2.589", "Zr -0.002 -3.770 2.584", "Zr -3.266 1.883 2.584", "Zr -0.001 -3.770 -2.588", "Zr -3.266 1.884 -2.588", "Zr -0.004 -0.002 5.058", "Zr 0.000 0.000 -5.070", "Zr 4.837 -0.918 -2.562", "Zr 1.623 4.648 -2.562", "Zr 3.211 -3.733 2.561", "Zr -1.628 4.648 2.561", "Zr -4.841 -0.919 2.559", "Zr -3.216 -3.733 2.559", "Zr 3.212 -3.733 -2.562", "Zr -1.627 4.648 -2.562", "Zr -0.003 5.589 -0.004"]}, "run_times": ["r²SCAN relaxation of the perfect crystal, in the DFT code (2 atoms): 15 s on 8 vCPUs (AMD EPYC).", "r²SCAN relaxation of a fault, with single points of it and of the perfect crystal, in the DFT code (10 atoms): 122 s on 16 vCPUs (AMD EPYC).", "a search of a guest's sites and forms on the learned potential PET-MAD (120 atoms): 23 s on 16 vCPUs (AMD EPYC).", "r²SCAN runs of the wide cell without a guest, in the DFT code, 2 runs (120 atoms): 94 to 317 s each on 16 vCPUs (AMD EPYC, AMD EPYC 9755).", "r²SCAN relaxation and single point of a guest at one site, in the DFT code, 4 runs (120 atoms): 1,805 to 3,875 s each on 16 vCPUs (AMD EPYC, AMD EPYC 9755, Intel Xeon).", "PBEsol search for the perfect crystal's volume, in the DFT code (2 atoms): 27 s on 8 vCPUs (Intel Xeon).", "PBEsol single points on r²SCAN's structures, in the DFT code, 3 runs (120 atoms): 774 to 1,848 s each on 16 vCPUs (Intel Xeon, Intel Xeon 6975P-C).", "RPBE search for the perfect crystal's volume, in the DFT code (2 atoms): 25 s on 8 vCPUs (Intel Xeon).", "RPBE single points on r²SCAN's structures, in the DFT code, 3 runs (120 atoms): 809 to 868 s each on 16 vCPUs (AMD EPYC 9755)."]}